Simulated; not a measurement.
{"formula": "Sr2CaBN3", "space_group": "P4/mmm", "property": "point defect", "of": {"defect": "Li on Ca's site"}, "method": {"name": "r²SCAN supercell at one k-point, searched from several starting structures in PBEsol, corrected for its size, and set against HSE06's band edges", "program": "VASP 6.6.1, with our DFT code for the band edges and the permittivity, and pydefect 0.10.1 for the correction", "known_error": "Twenty-four acceptors' levels were 0.26 eV from measured ones on average, and mostly too deep; formation energies were 0.5 eV off for Schottky and Frenkel pairs, nearly all in halides, and a like calculation of neutral oxygen vacancies was 0.8 eV off."}, "notes": ["Charges from +3 to −1 were calculated, in a supercell of 56 atoms whose images lie 10.5 Å apart. There, at one mean-value k-point, away from Γ, VASP relaxed 18 defect structures with PBEsol, and then, with r²SCAN, the best at each charge that the defect held. A relaxation stops, often at its first step in the second functional, once it is predicted to gain under 4 meV more in the first or 8 meV in the second, and that gain is counted. One that runs out of steps may have up to 50 meV left. The size correction (after Kumagai and Oba) uses a static permittivity of 24 to 124 by axis.", "The remaining notes are on the crystal's structure and ground state.", "The gap in r²SCAN is typically 20 to 30% too narrow, by our tests."], "caution": "Some of these results are doubtful; see the notes after them.", "structure": {"cell": {"a": 3.716, "c": 8.379}, "sites": [["Sr", "2g", 0, 0, 0.2849], ["Ca", "1c", 0.5, 0.5, 0], ["B", "1d", 0.5, 0.5, 0.5], ["N", "1a", 0, 0, 0], ["N", "2h", 0.5, 0.5, 0.3392]], "relaxed_in": "r²SCAN", "starting_structure": "a calculated one, made by putting other elements into a structure from the Materials Project or the Crystallography Open Database and relaxing it with the learned potential PET-OMat"}, "values": {"host_band_gap_eV": 1.7, "stable_charges": null, "transition_levels": [{"charges": "+3/+2", "above_valence_band_eV": 0.53, "below_conduction_band_eV": 1.17}, {"charges": "+2/+1", "above_valence_band_eV": null, "below_conduction_band_eV": null}, {"charges": "+1/-1", "above_valence_band_eV": null, "below_conduction_band_eV": null}], "formation_energy_with_fermi_level_at_valence_band_top_eV": {"+3": -0.15, "+2": 0.38, "+1": null, "-1": 2.21}, "formation_energy_with_fermi_level_in_mid_gap_eV": null, "growth_for_these_energies": {"favours_the_defect": "most", "chemical_potentials_from_elements_at_0_K_eV": {"Li": -0.39, "Ca": -0.91}, "in_equilibrium_with": ["the phases into which the crystal would decompose, in its place", "N₂ gas at 1000 K and 1 bar", "solid Ca₃BN₃ from the Materials Project", "solid Sr₃BN₃ (structure by analogy)", "solid LiCaN from the Materials Project", "solid LiSr₄B₃N₆ from the Materials Project"]}, "unpaired_electrons": {"+3": 2, "+2": 1, "+1": 0, "-1": 0}}, "ground_state": {"method": "r²SCAN", "program": "our DFT code", "energy_above_hull_meV_per_atom": 18, "magnetic_order": "none"}, "notes_on_the_results": {"notes": ["Aligned by the mean electrostatic potential, HSE06's valence-band top lies 0.41 eV below r²SCAN's, and its conduction-band bottom 0.04 eV above r²SCAN's, whose gap is 1.25 eV with the supercell's settings. Unless it is said below, a deep level stays put while those edges move, so its depth changes by that edge's shift.", "At a charge of −1, it has 2 N at 2.11 Å, where Ca had 6 N at 2.63 to 2.84 Å (of which 4 N are now 3.11 to 3.48 Å away), and lies 0.7 Å off the site. At a charge of +2, with one unpaired electron and 80% of the atoms' spin on two N, it has 4 N at 2.21 to 2.36 Å, where Ca had 6 N at 2.63 to 2.84 Å (of which 2 N are now 3.23 to 3.27 Å away), and lies 0.6 Å off the site, and 2 N atoms have moved 1.4 Å off their sites, and two N have formed a bond of 1.31 Å. At a charge of +3, with two unpaired electrons and 82% of the atoms' spin on two N, it has 4 N at 2.17 to 2.35 Å, where Ca had 6 N at 2.63 to 2.84 Å (of which 2 N are now 3.22 to 3.26 Å away), and lies 0.6 Å off the site, and 2 N atoms have moved 1.3 Å towards the defect's site, and two N have formed a bond of 1.27 Å.", "These energies put the crystal 18 meV per atom above its competing phases of other formulas, which is within the functional's error, so it is taken as level with them, which narrows the chemical potentials' range or fixes them.", "These further numbers aren't settled. A state at a charge of 0 isn't counted, since a carrier might trap itself more deeply. If it is counted, then by r²SCAN's own states, at +3, +2, +1, 0 and −1, (0/−1) lies 0.72 eV inside the valence band, and (+2/−1) lies 0.61 eV above the valence-band top. At a charge of 0 the search for a trapped hole found one that is bound by 0.32 eV, but only 20% of it lies on its leading atom. The distortion that traps the hole costs 0.63 eV, so that its light would peak at 0.74 eV.", "The closed shell at a charge of +1 came out unstable beside a stable open one, from whose structure it wasn't started. So a lower form or spin of it may have been missed, and its energy and levels aren't settled. That charge may be the lowest in mid-gap, so the energy there isn't settled. A charge of 0 may be stable too, since there is only a bound on its energy.", "These numbers aren't settled, and are only for information. The charges that came out stable are +3, +2 and −1. With the Fermi level at the valence-band top, the formation energy came out at 1.28 eV at a charge of +1. Counted from the valence-band top, the runs put the level (+2/−1) at 0.61 eV. In mid-gap the formation energy came out at 1.36 eV.", "N₂ is taken as no richer than at 1000 K and 1 bar, and all else is at 0 K. With the Fermi level less than 0.05 eV above the valence-band top its energy is below zero, so it would form until it had pushed the Fermi level back.", "Its structure at a charge of +1 isn't described here, and may differ by bonds that are broken or made. Each charge's spin was chosen at a k-point that splits degenerate levels, and in PBEsol unless another came close there, so a higher one may be the true one. Only the nearest neighbours are listed, so longer bonds may be left out."]}, "run_times": {"this_property": ["Our DFT code, r²SCAN single point (7 atoms, 72 k-points): 5 s on 4 vCPUs (AMD EPYC).", "Our DFT code, HSE06 single point with band energies (7 atoms, 128 k-points, bands at 1 k-point): 24 s on 16 vCPUs (AMD EPYC).", "Our DFT code, r²SCAN single point with band energies (7 atoms, 216 k-points, bands at 4 k-points): 5 s on 4 vCPUs (AMD EPYC).", "Our DFT code, r²SCAN DFPT Γ-point phonons, permittivity and Born charges with their ground state (7 atoms, 196 k-points, further k-points of its own for the field's response): 16 s on 16 vCPUs (AMD EPYC).", "Our DFT code, r²SCAN DFPT Γ-point phonons with their ground state (7 atoms, 768 k-points): 27 s on 16 vCPUs (AMD EPYC).", "pydefect, finite-size charge corrections, 25 runs: 2 to 4 s each on 4 vCPUs (AMD EPYC), summing to 64 s.", "Its runs, timed or not, include those on the perfect crystal, and any on an element, but not those behind its hull of competing phases."]}}